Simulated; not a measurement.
{"formula": "RbFeBr3", "space_group": "P-1", "property": "magnetic ground state among collinear orders", "method": {"name": "r²SCAN+U+rVV10 (U = 2.5 eV on Fe)", "program": "dft", "known_error": "On oxides and halides with a U in our tests, it told rightly whether a magnet has a net moment or is an antiferromagnet in 158 of 184, missed measured ordered moments by 0.3 μB on average, and gave an order to 10 of 11 that really have none. Its competing phases and elements may have used any of our builds. Put on one zero, their energies agreed within 0.13 meV per atom in nine of ten, but about one magnetic run in fifty ended in another state."}, "notes": ["The moments are spins alone, and a site's is that within a sphere whose radius is about 0.4 of its atom's shortest bond.", "A label such as Br1 counts that element's sites, in the structure's order.", "In our tests on five chlorides and bromides, the gap in r²SCAN with a U was up to 1.5 eV too narrow."], "caution": "Some of these results are doubtful; see the notes after them.", "structure": {"cell": {"a": 7.12, "b": 8.057, "c": 6.948, "alpha": 62.89, "beta": 65.17, "gamma": 82.94}, "sites": [["Rb", "2i", 0.1532, 0.3455, 0.2368], ["Fe", "2i", 0.4242, 0.0841, 0.7425], ["Br", "2i", 0.2388, 0.9221, 0.2194], ["Br", "2i", 0.3585, 0.7848, 0.741], ["Br", "2i", 0.2239, 0.3563, 0.6962]], "relaxed_in": "r²SCAN+U+rVV10 (U = 2.5 eV on Fe)", "starting_structure": "a calculated one from the Open Quantum Materials Database"}, "values": {"magnetic_order": "antiferromagnetic", "kind_of_order_is_decided_in_this_method": true, "net_moment_μB_per_formula_unit": 0.0, "site_moments_μB": {"Fe": [3.56, -3.56], "Br1": [0.05, -0.05], "Br3": [0.04, -0.04]}, "list_of_orders": [{"order": "the ground state's order (spins opposed in none of the Fe–Fe pairs at 3.78 Å, all at 3.89 Å, none at 5.53 Å and none at 5.96 Å)", "energy_meV_per_magnetic_atom": -0.8}, {"order": "spins opposed in none of the Fe–Fe pairs at 3.78 Å, all at 3.89 Å, all at 5.53 Å and none at 5.96 Å", "energy_meV_per_magnetic_atom": -0.6}, {"order": "spins opposed in none of the Fe–Fe pairs at 3.78 Å, none at 3.89 Å, all at 5.53 Å and all at 5.96 Å", "energy_meV_per_magnetic_atom": -0.5}, {"order": "spins opposed in none of the Fe–Fe pairs at 3.78 Å, none at 3.89 Å, none at 5.53 Å and all at 5.96 Å", "energy_meV_per_magnetic_atom": -0.4}, {"order": "spins opposed in all of the Fe–Fe pairs at 3.78 Å, none at 3.89 Å, all at 5.53 Å and all at 5.96 Å", "energy_meV_per_magnetic_atom": -0.1}, {"order": "parallel spins", "energy_meV_per_magnetic_atom": 0}]}, "ground_state": {"method": "r²SCAN+U+rVV10", "program": "dft", "energy_above_hull_meV_per_atom": 40}, "notes_on_the_results": {"notes": ["By their coarse meshes of k-points, the list's energies can be several meV off.", "The lowest orders that were compared lie within 1 meV per magnetic atom of each other, so in this method the crystal would order only below about 10 K, if at all, unless other pairs of spins couple more strongly.", "The crystal's relaxation moved far from the starting structure.", "The crystal lies 40 meV per atom above another structure of this formula, one built by analogy with a form of RbMnBr₃, in space group P6_3/mmc.", "Spins are parallel out to 3.78 Å, and opposed in all of the Fe–Fe pairs at 3.89 Å and in none at 5.53 Å. The spins form (011) layers 2.0 to 3.8 Å apart, two up and two down.", "This is the lowest state found from 22 collinear starts. The list's distances and energies, per Fe, are from rougher runs with fewer k-points, on the structure relaxed from parallel spins. With the full k-points, and relaxed only where that promised a gain, this state lies 0.7 meV per Fe below parallel spins. Relaxing this order promised next to no gain, so its structure is the one to which the parallel start relaxed. The list leaves out further states, from −0.4 up.", "The electrons with a U may settle in several states, and this is the lowest that a search found in this cell."]}}